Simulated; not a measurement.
{"formula": "WPt2Zn", "space_group": "P4/mmm", "property": "optical response and colour of a metal", "method": {"name": "r²SCAN", "program": "dft", "known_error": "In our tests on 21 metals, its reflectance near 633 nm missed the measured one by 4 percentage points in the median, but by 19 to 28 in copper, TiN and AuAl₂, and in an earlier test by 38 in VN."}, "notes": ["The spectrum is that of independent particles, without local fields or spin–orbit coupling. The free electrons' damping isn't calculated, but taken as 0.1 eV. The transitions between bands are smeared by 0.1 eV, and their lifetimes, which would smooth peaks and dips, are left out.", "A reflectance is a flat surface's at normal incidence, and the colour is that of its mirror reflection in daylight. They and ε are means over polarisations. The film is free-standing and has that mean ε, and the sunlight is AM1.5G. The sphere is far smaller than the wavelength, and a value for a range is a mean over photon energy.", "The lowest plasmon is taken as the first energy at which ε₁ rises through zero with an ε₂ under 2, or under 5 if that zero is sharp."], "values": {"unscreened_plasma_energy_of_free_electrons_eV": 5.96, "least_unscreened_plasma_energy_over_polarisations_eV": 5.22, "polarisation_of_plasmon_and_onset": "across c", "lowest_plasmon_eV": null, "interband_onset_eV": null, "reflectance_percent": {"450 nm": 51, "550 nm": 54, "633 nm": 60, "650 nm": 61}, "permittivity_at_633_nm": {"ε1": -5.3, "ε2": 21}, "interband_ε2": {"0.5 eV": 60, "0.75 eV": 46, "1 eV": 44, "1.25 eV": 34, "1.5 eV": 29, "2 eV": 19, "3 eV": 18, "5 eV": 10}, "plasmonic_quality_−ε1/ε2_at_633_nm": 0.26, "colour_CIELAB": {"L*": 79, "a*": 3, "b*": 3, "C*": 4}, "sunlight_absorbed_by_an_opaque_piece_percent": 37, "daylight_through_a_10_nm_film_percent": 23, "width_of_hyperbolic_range_eV": 0.0, "absorption_of_a_small_sphere_in_water_um2_per_um3": {"400 to 700 nm": 14, "700 to 1350 nm": 4.3}, "mean_interband_ε2_from_800_to_2500_nm": 41}, "structure": {"cell": {"a": 2.772, "c": 7.69}, "sites": [["W", "1a", 0, 0, 0], ["Pt", "2h", 0.5, 0.5, 0.2532], ["Zn", "1b", 0, 0, 0.5]], "relaxed_in": "r²SCAN", "starting_structure": "a calculated one from the Alexandria database"}, "ground_state": {"method": "r²SCAN", "program": "dft", "energy_above_hull_meV_per_atom": 37, "magnetic_order": "none"}, "notes_on_the_results": {"notes": ["The free electrons' plasma energy is 5.96 eV (6.3 across c and 5.2 along c). The plasmon is given for light polarised across c, where the crystal conducts best. That polarisation's ε₁ first rises through zero at 2.10 eV, but with an ε₂ of 19 that is too damped to count as a plasmon. That polarisation has no plasmon up to 24 eV.", "For light polarised across c, the ε₂ of the transitions between bands is already over 1 at 0.3 eV, the lowest energy that is looked at, so no onset is given.", "At 633 nm, depending on the polarisation, it reflects 57% across c and 65% along c, a contrast of 8 points.", "The absorption of a small sphere of it in water has no strong, clear peak between 0.5 and 5 eV, but rises to 53 μm² per μm³ by 5 eV. The sphere's plasmon needs ε₁ near −3.5 and a small ε₂.", "From 3.38 eV to 4.77 eV, ε₁ is negative for one polarisation and positive for another, and that is the widest of several such stretches. But to count as hyperbolic it has to be larger in size than ε₂ in both, and no such range is 0.05 eV wide. Within that stretch it comes nearest at 4.00 eV, where ε is −4.1 + 13i across c and 3.5 + 11i along c."]}, "run_times": {"this_property": ["r²SCAN single point with independent-particle optics (4 atoms, 968 k-points, 484-point k-mesh for the optics, 67 bands, k·p interpolation between the k-points): 49 s on 4 vCPUs (AMD EPYC)."]}}